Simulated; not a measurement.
{"formula": "Mg3IrO6", "space_group": "R-3", "property": "surface energy and band edges", "of": {"face": "(1 0 -1 1)", "terminations": ["O, with Mg at 0.19 Å beneath it as cut", "O, with Mg at 0.30 Å, O at 0.63 Å and MgO2 at 1.37 Å beneath it as cut"]}, "method": {"name": "r²SCAN on a slab", "program": "dft"}, "notes": ["The cut breaks 16.6 Mg–O (2.02 to 2.20 Å) and 2.8 Ir–O (1.92 Å) bonds per nm², for the two new faces together.", "The slab's two sides differ, so its energy and stress are their means, and any pair of numbers is in the order of the terminations.", "The slab is bare and stoichiometric. A learned potential (PET-OMat) chose its cut.", "The values leave out spin–orbit coupling.", "The remaining notes are on the crystal's structure and ground state.", "With spin–orbit coupling a gap in r²SCAN is usually too narrow, so it needn't be nearer the real one than the gap without.", "The magnetic orders were compared without spin–orbit coupling, which is strong on Ir, and can change which is lowest.", "r²SCAN can choose the wrong magnetic order, or give one to a crystal that really has none."], "caution": "Some of these results are doubtful; see the notes after them.", "structure": {"cell": {"a": 8.581, "c": 10.18}, "sites": [["Mg", "18f", 0.0423, 0.2676, 0.2072], ["Ir", "3a", 0, 0, 0], ["Ir", "3b", 0, 0, 0.5], ["O", "18f", 0.0239, 0.1867, 0.8837], ["O", "18f", 0.024, 0.2005, 0.3991]], "relaxed_in": "r²SCAN", "starting_structure": "a calculated one from the Alexandria database", "slab": {"atoms": 60, "thickness_A": 18.0, "surface_cell": {"a": 6.0, "b": 6.0, "gamma": 91.2}}}, "values": {"mean_surface_energy_J_per_m2": null, "ionisation_energy_eV": null, "electron_affinity_eV": null}, "ground_state": {"method": "r²SCAN", "program": "dft", "energy_above_hull_meV_per_atom": 27, "magnetic_order": "ferrimagnetic"}, "notes_on_the_results": {"notes": ["As cut, the slab has an electric field inside, from a polar cut or from charge that passes between its sides, and it wasn't relaxed. Another termination of this face needn't have one. Such a field tilts a slab's levels, and makes its energy depend on its thickness. So its figures are unreliable, and none is given as a value.", "The remaining notes are on the crystal's structure and ground state.", "Its opposed Ir moments are equal, as in an antiferromagnet, and it counts as ferrimagnetic only because no symmetry relates their sites.", "Without a U, the gap in r²SCAN of a compound with moments on an open d shell can be several times too narrow."], "on_the_method": {"known_error": "None applies, since it gives no value."}}, "run_times": {"this_property": ["The learned potential PET-OMat, first guess at the structure, which DFT may not use (20 atoms): 8 s on 4 vCPUs (AMD EPYC).", "The learned potential PET-OMat, screening and relaxations of candidate slabs, 5 runs: from 8 s (at most 96 atoms) to 8.4 min (at most 200 atoms, 5 faces) on 16 vCPUs (AMD EPYC), summing to 21 min.", "r²SCAN single point, 24 runs (spin-polarised): from 15 s (20 atoms, 160 k-points) to 15 min (100 atoms, 63 k-points, cell with vacuum) on 16 vCPUs (AMD EPYC), summing to 92 min.", "r²SCAN relaxation in a fixed cell, 9 runs (spin-polarised, cell with vacuum): from 57 s (60 atoms, 12 k-points, 5 steps) to 7.8 min (120 atoms, 12 k-points, 8 steps) on 16 vCPUs (AMD EPYC), summing to 35 min.", "r²SCAN relaxation in a fixed cell (180 atoms, 12 k-points, spin-polarised, cell with vacuum, 7 steps): 7.6 min on 32 vCPUs (AMD EPYC).", "r²SCAN single point with band energies, 4 runs (spin-polarised): from 7 s (20 atoms, 108 k-points, bands at 1 k-point) to 17 min (180 atoms, 27 k-points, bands at 11 k-points, cell with vacuum) on 16 vCPUs (AMD EPYC), summing to 28 min.", "r²SCAN single point with band energies (20 atoms, 32 k-points, bands at 1 k-point, spin-polarised): 12 s on 4 vCPUs (AMD EPYC).", "HSE06 single point (20 atoms, 32 k-points, spin-polarised): 25 s on 16 vCPUs (AMD EPYC).", "HSE06 single point, 2 runs (60 atoms, 6 k-points, spin-polarised, cell with vacuum): 41 to 55 min each on 16 vCPUs (AMD EPYC).", "HSE06 single point, 2 runs (8 k-points, spin-polarised, cell with vacuum): 4.8 h (80 atoms) and 9.2 h (120 atoms) on 32 vCPUs.", "Together these used 524 vCPU-hours.", "These runs were for 6 cuts of its faces together."]}}